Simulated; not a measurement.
{"formula": "NiPSe", "space_group": "Pmn2_1", "property": "optical response and colour of a metal", "method": {"name": "r²SCAN", "program": "dft", "known_error": "In our tests on 21 metals, its reflectance near 633 nm missed the measured one by 4 percentage points in the median, but by 19 to 28 in copper, TiN and AuAl₂, and in an earlier test by 38 in VN."}, "notes": ["The spectrum is that of independent particles, without local fields or spin–orbit coupling. The free electrons' damping isn't calculated, but taken as 0.1 eV. The transitions between bands are smeared by 0.1 eV, and their lifetimes, which would smooth peaks and dips, are left out.", "A reflectance is a flat surface's at normal incidence, and the colour is that of its mirror reflection in daylight. They and ε are means over polarisations. The film is free-standing and has that mean ε, and the sunlight is AM1.5G. The sphere is far smaller than the wavelength, and a value for a range is a mean over photon energy. The dip is the lowest clear local minimum from 390 to 750 nm, and its place is only rough.", "The lowest plasmon is taken as the first energy at which ε₁ rises through zero with an ε₂ under 2, or under 5 if that zero is sharp. The strongest peak of energy loss can lie far higher. Over 8 eV ε₁ often grazes zero, so the plasmon can be many eV wide, and another zero could have counted. Its energy hasn't been tested against measurement."], "values": {"unscreened_plasma_energy_of_free_electrons_eV": 4.28, "least_unscreened_plasma_energy_over_polarisations_eV": 4.11, "polarisation_of_plasmon_and_onset": "none, as they are those of the mean ε", "lowest_plasmon_eV": 21.13, "interband_onset_eV": null, "reflectance_percent": {"450 nm": 51, "550 nm": 49, "633 nm": 44, "650 nm": 44}, "permittivity_at_633_nm": {"ε1": 8.9, "ε2": 15}, "dip_in_reflectance": {"wavelength_nm": 710, "reflectance_percent": 43}, "interband_ε2": {"0.5 eV": 46, "0.75 eV": 28, "1 eV": 21, "1.25 eV": 15, "1.5 eV": 15, "2 eV": 15, "3 eV": 18, "5 eV": 8.6}, "colour_CIELAB": {"L*": 75, "a*": -3, "b*": -3, "C*": 4}, "sunlight_absorbed_by_an_opaque_piece_percent": 48, "daylight_through_a_10_nm_film_percent": 24, "width_of_hyperbolic_range_eV": 0.0, "absorption_of_a_small_sphere_in_water_um2_per_um3": {"400 to 700 nm": 12, "700 to 1350 nm": 7.6}, "mean_interband_ε2_from_800_to_2500_nm": 23}, "structure": {"cell": {"a": 3.566, "b": 4.718, "c": 5.652}, "sites": [["P", "2a", 0, 0.0434, 0], ["Ni", "2a", 0, 0.2212, 0.3736], ["Se", "2a", 0, 0.4428, 0.7564]], "relaxed_in": "r²SCAN", "starting_structure": "a guess, made by putting other elements into a known structure and scaling its cell"}, "ground_state": {"method": "r²SCAN", "program": "dft", "energy_above_hull_meV_per_atom": 54, "magnetic_order": "none"}, "notes_on_the_results": {"notes": ["The free electrons' plasma energy is 4.28 eV (4.1 along a, 4.2 along b and 4.5 along c). The mean ε₁ first rises through zero at 1.30 eV, but with an ε₂ of 15 that is too damped to count as a plasmon. The lowest zero that is sharp, or has little loss, is the plasmon at 21.13 eV.", "Up to 8 eV, the mean ε₂ of the transitions between bands has a local peak of 20 at 2.4 eV. It is already over 1 at 0.3 eV, the lowest energy that is looked at, so no onset is given. A clear window, in which it stays under 1 just above the plasmon, is looked for only where the plasmon lies under 5 eV.", "At 633 nm, depending on the polarisation, it reflects 47% along a, 46% along b and 39% along c, a contrast of 7 points by the unrounded values.", "Between 0.5 and 5 eV, a small sphere of it in water absorbs with its most prominent peak at 1.32 eV, where its cross-section for each volume is 9.6 μm² per μm³ and ε is −0.24 + 9.6i for the polarisation that absorbs most. By 5 eV that cross-section has risen further, to 57. The sphere's plasmon needs ε₁ near −3.5 and a small ε₂.", "From 5.10 eV to 8 eV, the highest that is looked at, ε₁ is negative for one polarisation and positive for another, and that is the widest of several such stretches. But to count as hyperbolic it has to be larger in size than ε₂ in both, and no such range is 0.05 eV wide. Within that stretch it comes nearest at 6.56 eV, where ε is 1.3 + 3.7i along a, −2.2 + 6.6i along b and −0.45 + 3.9i along c.", "The remaining notes are on the crystal's structure and ground state.", "Another structure of this formula, one built by analogy with a form of PdPSe, in space group Pbcn, lies 26 meV per atom below the crystal."]}, "run_times": {"this_property": ["r²SCAN single point with independent-particle optics (6 atoms, 630 k-points, 315-point k-mesh for the optics, 80 bands, k·p interpolation between the k-points): 57 s on 4 vCPUs (Intel Xeon)."]}}